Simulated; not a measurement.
{"material": "amorphous SiO₂/largely crystalline HfO₂ with an oxide layer of 50% Ba and 50% W", "family": "dipole layers between amorphous silica and largely crystalline hafnia", "design": {"dopant": "Ba", "codopant": "W", "share": 50}, "added_cations_1e14_per_cm2": {"Ba": 3.63, "W": 3.63}, "method": "Learned potentials made this structure. NEP89 quenched the two films, and PET-MAD relaxed them, and then, with every mass set to 25 u, melted the middle of the stack at 5000 K, held it at 3200 K for 4.5 ps, cooled it to 1400 K in 9 ps and then to 100 K, and relaxed it. r²SCAN at 500 eV (PAW, Γ point, dipole correction) then relaxed it for up to 12 steps, towards 0.12 eV/Å. Atoms tagged 0 stayed where the potentials put them, and those tagged 2 moved as one body. The undoped stacks' and crystalline oxides' values were calculated beforehand in the DFT code, with the same PAW files. A threshold shift is the vacuum step of a blank, which is the same stack with a layer of HfO₂, less this stack's.", "check_against_measurements": "This method missed its check: for six elements, differences between mean shifts were 0.32 V off, where 0.25 was allowed and predicting no change gives 0.44. That supports a large change's direction, and not its size. The other quantities are unchecked. No measured shift was compared for Ba. No measured shift was compared for W.", "limits": "There is no silicon channel, gate metal or fixed charge, and the layer was put at the interface by hand. The potentials have no explicit long-range electrostatics. PET-MAD's energies favour large dipoles more than r²SCAN's do, so it probably exaggerates differences between layers. The slab's free faces can set its gap. The melt's height is fixed by an assumed volume for each oxide, which the added thickness mostly repeats.", "note": "This is one small glass. Its step scatters from glass to glass by 0.6 to 1.2 V, depending on the layer, so only the mean of many is a prediction. A state's shares are as the DFT code divides it among the atoms, and another division would give other shares.", "zero_of_the_shifts": "The blank only adds HfO₂ to HfO₂, which should shift nothing, yet its vacuum step lies 0.26 ± 0.05 V from that of the stack with no layer, for an unknown cause. So the zero of these shifts is unsure by about that much, and those from the blank were mostly more negative than the measured ones.", "threshold_shift_of_all_cells_V": {"mean": -0.804, "standard_error": 0.086, "cells": 128, "mean_from_the_stack_with_no_layer": -0.54}, "r2SCAN": {"vacuum_step_hafnia_less_silica_eV": 0.873, "slab_gap_eV": 3.082, "highest_filled_state_shares": {"O": 0.94, "Si": 0.0, "Hf": 0.06, "Ba": 0.0, "W": 0.0}, "lowest_empty_state_shares": {"O": 0.66, "Si": 0.19, "Hf": 0.0, "Ba": 0.06, "W": 0.08}, "threshold_shift_V": -2.496, "largest_force_left_eV_per_angstrom": 0.167, "dopants": {"Ba": {"effective_coordination_number": 5.62, "oxygen_bond_angstrom": 2.697, "share_of_its_oxygens_on_Si": 0.1, "share_of_its_oxygens_on_Hf": 0.45}, "W": {"effective_coordination_number": 4.07, "oxygen_bond_angstrom": 1.796, "share_of_its_oxygens_on_Si": 0.06, "share_of_its_oxygens_on_Hf": 0.35}}, "Si_O_Si_bridges": 47, "oxygens_on_one_Si": 2, "O_O_bonds": 0}, "structure_from_the_learned_potentials": {"cell_angstrom": [10.5, 10.5, 30.0], "elements": "O Si O Si O O O Si Si Si Si O O O O O O O Si O O O O O O O O Si Si O O O Si Si Si Si O O O O O Si O Si Si O O Si O O O Si Si Si O O Si O O O O O O O O O O Si Si O O Si O O O O Hf O Hf O Hf O O O O O O O Hf O O O O Hf O Hf Hf Hf Hf Hf O O O O O O O O Hf Hf O O O O O O O O Hf Hf O O Hf O Hf O O Hf O Hf O Hf O O Hf O Hf O Hf Hf O Hf O O O O O O O Ba O Ba Ba W W O O O O O O O W O Ba W O O", "tags": "111000110111011110001100110111010010110011110001111000000001000001000001122112111111121221121221221122221211112111222112122222222112112122121122111111111111111111111111", "positions_angstrom": [[9.266, 3.445, 11.058], [3.439, 2.259, 11.876], [6.474, 2.376, 9.888], [8.991, 2.382, 6.265], [5.299, 9.043, 7.164], [9.316, 6.219, 5.179], [3.336, 2.086, 10.283], [9.08, 1.856, 11.254], [4.609, 7.704, 7.747], [2.141, 4.9, 11.297], [6.362, 2.543, 11.51], [1.76, 0.113, 10.253], [9.418, 9.768, 7.526], [10.457, 1.358, 11.895], [7.098, 5.352, 9.65], [3.038, 6.293, 11.296], [4.38, 5.182, 9.414], [3.86, 3.095, 8.052], [1.38, 1.75, 6.624], [6.755, 5.609, 5.171], [2.951, 3.775, 12.179], [4.532, 7.752, 9.402], [10.026, 8.776, 5.178], [5.055, 3.831, 5.912], [6.28, 4.098, 11.881], [8.781, 1.174, 9.811], [8.08, 2.36, 7.619], [4.385, 6.46, 10.398], [9.665, 5.001, 11.16], [9.998, 7.548, 12.642], [10.437, 7.407, 7.377], [7.656, 1.73, 12.11], [5.292, 5.45, 5.845], [2.692, 6.386, 6.196], [2.703, 0.986, 9.292], [8.342, 5.941, 8.805], [5.7, 6.58, 11.405], [9.687, 5.6, 9.649], [0.071, 2.704, 6.537], [8.96, 0.892, 5.56], [2.002, 4.373, 9.748], [1.262, 0.41, 11.766], [0.636, 5.163, 11.81], [9.961, 8.718, 11.458], [9.948, 10.167, 6.028], [8.339, 5.241, 7.364], [8.464, 3.611, 5.346], [7.507, 1.569, 8.888], [8.591, 9.488, 11.57], [0.804, 9.432, 12.189], [5.016, 1.89, 12.18], [4.161, 2.634, 6.53], [5.199, 0.071, 7.679], [8.218, 5.172, 5.745], [0.951, 0.298, 6.026], [2.693, 2.35, 5.858], [10.4, 7.28, 5.746], [2.547, 5.174, 7.289], [3.906, 0.121, 8.657], [10.305, 8.482, 9.859], [8.208, 7.57, 8.645], [5.4, 6.366, 7.212], [3.919, 6.022, 5.162], [6.625, 0.3, 8.387], [1.715, 1.569, 8.187], [2.494, 1.124, 12.572], [4.995, 1.237, 6.553], [9.597, 8.398, 8.376], [3.162, 4.442, 8.617], [3.12, 7.67, 7.09], [1.366, 6.71, 5.344], [6.892, 5.441, 11.252], [2.788, 6.152, 20.858], [1.775, 9.689, 24.834], [1.776, 6.191, 24.838], [2.796, 9.73, 20.851], [4.042, 4.41, 20.627], [1.773, 2.688, 24.835], [6.567, 6.236, 19.502], [0.099, 6.256, 21.202], [3.956, 1.019, 20.656], [2.227, 7.947, 19.092], [10.034, 7.148, 19.01], [5.321, 6.204, 21.183], [7.933, 10.079, 20.595], [4.18, 4.441, 22.825], [2.767, 2.681, 20.865], [9.429, 4.446, 22.824], [2.926, 7.939, 24.41], [5.304, 9.626, 21.185], [10.39, 9.391, 17.782], [9.433, 7.938, 22.825], [10.371, 1.136, 19.181], [2.922, 0.939, 24.407], [6.7, 0.941, 23.021], [1.278, 6.028, 19.43], [0.34, 9.689, 23.305], [5.59, 6.19, 23.309], [1.238, 9.817, 19.319], [9.191, 7.826, 20.751], [9.426, 0.945, 22.822], [1.455, 4.441, 23.02], [9.466, 9.693, 24.773], [9.464, 2.693, 24.774], [7.996, 6.179, 21.03], [9.468, 6.19, 24.78], [5.2, 2.713, 21.172], [7.662, 2.611, 17.503], [8.968, 7.923, 17.511], [9.082, 4.382, 20.719], [6.704, 4.442, 23.019], [4.625, 9.318, 16.46], [6.474, 4.442, 16.028], [2.449, 0.948, 19.027], [4.176, 0.94, 22.824], [7.027, 6.19, 24.838], [4.217, 9.692, 24.782], [0.122, 2.707, 21.225], [6.334, 9.644, 19.497], [8.171, 0.941, 24.406], [0.045, 9.535, 20.989], [4.217, 6.188, 24.778], [8.176, 7.94, 24.409], [1.46, 7.94, 23.019], [2.922, 4.438, 24.409], [7.024, 2.692, 24.836], [6.707, 7.939, 23.02], [5.586, 2.692, 23.308], [7.026, 9.689, 24.835], [9.16, 1.127, 20.783], [2.545, 4.381, 19.059], [5.588, 9.689, 23.31], [7.829, 4.665, 19.066], [5.14, 7.923, 19.144], [0.337, 2.691, 23.305], [6.125, 0.977, 15.396], [8.174, 4.441, 24.408], [1.451, 0.94, 23.018], [1.31, 2.712, 19.455], [0.339, 6.192, 23.309], [5.246, 0.736, 19.058], [3.758, 7.941, 20.706], [4.182, 7.946, 22.828], [4.214, 2.69, 24.777], [3.153, 4.388, 16.08], [10.284, 9.953, 14.634], [9.464, 4.385, 16.422], [7.732, 8.056, 19.276], [0.861, 4.316, 14.644], [6.278, 9.425, 11.854], [5.136, 4.893, 18.946], [3.794, 6.827, 16.898], [9.619, 1.196, 16.604], [1.374, 4.359, 16.29], [0.096, 8.256, 14.322], [1.143, 2.777, 17.201], [7.518, 6.415, 17.398], [1.738, 7.874, 14.721], [9.567, 7.477, 15.577], [1.25, 5.963, 17.202], [0.005, 4.36, 19.301], [8.058, 2.689, 20.786], [7.852, 4.383, 17.145], [8.355, 5.71, 11.896], [4.877, 2.68, 17.212], [6.177, 9.775, 15.794], [6.435, 8.85, 14.303], [7.482, 9.52, 17.096]]}, "structure_after_r2SCAN": {"cell_angstrom": [10.5, 10.5, 30.0], "elements": "O Si O Si O O O Si Si Si Si O O O O O O O Si O O O O O O O O Si Si O O O Si Si Si Si O O O O O Si O Si Si O O Si O O O Si Si Si O O Si O O O O O O O O O O Si Si O O Si O O O O Hf O Hf O Hf O O O O O O O Hf O O O O Hf O Hf Hf Hf Hf Hf O O O O O O O O Hf Hf O O O O O O O O Hf Hf O O Hf O Hf O O Hf O Hf O Hf O O Hf O Hf O Hf Hf O Hf O O O O O O O Ba O Ba Ba W W O O O O O O O W O Ba W O O", "tags": "111000110111011110001100110111010010110011110001111000000001000001000001122112111111121221121221221122221211112111222112122222222112112122121122111111111111111111111111", "positions_angstrom": [[9.235, 3.412, 10.943], [3.447, 2.219, 11.893], [6.482, 2.364, 9.89], [8.991, 2.382, 6.265], [5.299, 9.043, 7.164], [9.316, 6.219, 5.179], [3.351, 2.075, 10.29], [9.083, 1.84, 11.24], [4.609, 7.704, 7.747], [2.133, 4.836, 11.292], [6.36, 2.524, 11.517], [1.779, 0.091, 10.238], [9.418, 9.768, 7.526], [10.465, 1.333, 11.836], [7.1, 5.351, 9.646], [2.993, 6.252, 11.268], [4.375, 5.18, 9.397], [3.86, 3.095, 8.052], [1.38, 1.75, 6.624], [6.755, 5.609, 5.171], [2.972, 3.744, 12.178], [4.483, 7.74, 9.386], [10.026, 8.776, 5.178], [5.055, 3.831, 5.912], [6.213, 4.079, 11.849], [8.764, 1.116, 9.813], [8.08, 2.36, 7.619], [4.354, 6.452, 10.392], [9.645, 4.958, 11.154], [10.123, 7.29, 12.345], [10.437, 7.407, 7.377], [7.666, 1.727, 12.112], [5.292, 5.45, 5.845], [2.692, 6.386, 6.196], [2.707, 0.986, 9.298], [8.342, 5.941, 8.805], [5.668, 6.558, 11.367], [9.685, 5.614, 9.661], [0.071, 2.704, 6.537], [8.96, 0.892, 5.56], [1.999, 4.33, 9.734], [1.259, 0.372, 11.749], [0.622, 4.995, 11.82], [10.0, 8.68, 11.461], [9.948, 10.167, 6.028], [8.339, 5.241, 7.364], [8.464, 3.611, 5.346], [7.51, 1.556, 8.896], [8.605, 9.379, 11.682], [0.802, 9.412, 12.17], [5.025, 1.843, 12.176], [4.161, 2.634, 6.53], [5.199, 0.071, 7.679], [8.218, 5.172, 5.745], [0.951, 0.298, 6.026], [2.693, 2.35, 5.858], [10.4, 7.28, 5.746], [2.547, 5.174, 7.289], [3.906, 0.121, 8.657], [10.301, 8.533, 9.832], [8.208, 7.57, 8.645], [5.4, 6.366, 7.212], [3.919, 6.022, 5.162], [6.625, 0.3, 8.387], [1.715, 1.569, 8.187], [2.5, 1.074, 12.558], [4.995, 1.237, 6.553], [9.597, 8.398, 8.376], [3.162, 4.442, 8.617], [3.12, 7.67, 7.09], [1.366, 6.71, 5.344], [6.857, 5.424, 11.253], [2.151, 4.81, 20.546], [1.126, 8.343, 24.498], [1.128, 4.846, 24.502], [2.177, 8.392, 20.509], [3.405, 3.064, 20.299], [1.125, 1.343, 24.499], [5.917, 4.905, 19.202], [-0.551, 4.905, 20.862], [3.34, -0.32, 20.316], [1.622, 6.59, 18.764], [9.436, 5.856, 18.696], [4.686, 4.856, 20.841], [7.355, 8.672, 20.26], [3.532, 3.096, 22.489], [2.131, 1.34, 20.54], [8.781, 3.101, 22.488], [2.277, 6.594, 24.074], [4.685, 8.278, 20.849], [9.866, 8.056, 17.413], [8.785, 6.593, 22.489], [9.765, -0.22, 18.86], [2.274, -0.406, 24.071], [6.052, -0.404, 22.685], [0.638, 4.694, 19.134], [-0.309, 8.344, 22.969], [4.942, 4.845, 22.973], [0.632, 8.487, 18.999], [8.538, 6.512, 20.417], [8.778, -0.4, 22.486], [0.806, 3.096, 22.684], [8.818, 8.348, 24.437], [8.816, 1.348, 24.439], [7.352, 4.852, 20.697], [8.819, 4.845, 24.444], [4.566, 1.368, 20.804], [6.843, 1.347, 17.201], [8.437, 6.607, 17.161], [8.436, 3.044, 20.367], [6.056, 3.097, 22.683], [4.244, 7.762, 15.833], [5.752, 3.145, 15.636], [1.847, -0.378, 18.688], [3.528, -0.405, 22.489], [6.379, 4.845, 24.502], [3.569, 8.346, 24.446], [-0.526, 1.364, 20.879], [5.716, 8.28, 19.186], [7.523, -0.404, 24.07], [-0.569, 8.188, 20.654], [3.569, 4.843, 24.442], [7.528, 6.594, 24.073], [0.811, 6.595, 22.683], [2.274, 3.093, 24.073], [6.375, 1.347, 24.5], [6.059, 6.594, 22.685], [4.938, 1.346, 22.972], [6.377, 8.344, 24.499], [8.534, -0.219, 20.462], [1.922, 3.051, 18.727], [4.939, 8.344, 22.974], [7.229, 3.423, 18.663], [4.518, 6.581, 18.81], [-0.311, 1.346, 22.97], [5.656, -0.441, 14.807], [7.526, 3.096, 24.072], [0.803, -0.405, 22.682], [0.691, 1.379, 19.132], [-0.309, 4.846, 22.973], [4.634, -0.655, 18.694], [3.118, 6.596, 20.382], [3.534, 6.601, 22.492], [3.565, 1.345, 24.441], [2.54, 3.094, 15.704], [10.208, 8.988, 14.652], [8.735, 2.843, 15.977], [7.105, 6.686, 18.865], [0.228, 3.027, 14.288], [6.294, 9.499, 12.164], [4.507, 3.567, 18.595], [3.157, 5.504, 16.624], [8.936, 0.018, 16.421], [0.768, 3.035, 15.931], [-0.128, 7.316, 14.23], [0.561, 1.46, 16.858], [7.072, 5.093, 16.852], [1.458, 6.746, 14.661], [9.116, 6.422, 15.145], [0.55, 4.609, 16.848], [-0.627, 3.018, 18.958], [7.429, 1.335, 20.356], [7.153, 3.093, 16.735], [8.321, 5.607, 11.911], [4.21, 1.354, 16.922], [5.81, 8.381, 15.367], [6.4, 7.584, 13.912], [7.011, 8.262, 16.758]]}, "run_times": ["melt and quench of 2 cells with the learned potential PET-MAD, 64 runs (168 atoms): 2,217 to 6,016 s each on 4 vCPUs (AMD EPYC, Intel Xeon).", "r²SCAN relaxation, 128 runs (168 atoms): 144 to 1,282 s each on 16 vCPUs (AMD EPYC, Intel Xeon).", "HSE06 single point, 4 runs (168 atoms): 447 to 1,241 s each on 16 vCPUs (AMD EPYC, Intel Xeon)."]}